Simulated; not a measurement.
{"formula": "CsU2O4F5", "space_group": "Cmcm", "property": "elastic stiffness", "method": {"name": "r²SCAN, from the stresses under small strains with the atoms relaxed, at 0 K", "program": "dft", "known_error": "In our tests of r²SCAN on semiconductors and insulators without moments, the bulk modulus was typically 6% from the measured one (167 crystals), and the shear modulus 4%, mostly too high (57)."}, "notes": ["The values leave out spin–orbit coupling.", "The remaining notes are on the crystal's structure and ground state.", "Where empty 5f levels set the gap, that in r²SCAN can be far narrower than a hybrid functional's, and we haven't tested it against measurement.", "With spin–orbit coupling a gap in r²SCAN is usually too narrow, so it needn't be nearer the real one than the gap without."], "caution": "Some of these results are doubtful; see the notes after them.", "values": {"bulk_modulus_GPa": null, "shear_modulus_GPa": null, "young_modulus_GPa": null, "poisson_ratio": null, "elastically_stable": null, "elastic_constants_GPa": null, "density_g_per_cm3": 5.55}, "structure": {"cell": {"a": 12.151, "b": 12.198, "c": 12.395}, "sites": [["Cs", "8e", 0.2272, 0, 0], ["U", "8f", 0, 0.2786, 0.0707], ["U", "8g", 0.1788, 0.7235, 0.25], ["O", "8f", 0, 0.135, 0.0423], ["O", "8f", 0, 0.4214, 0.0965], ["O", "8g", 0.1337, 0.8617, 0.25], ["O", "8g", 0.228, 0.5859, 0.25], ["F", "4c", 0, 0.2361, 0.25], ["F", "4c", 0, 0.6672, 0.25], ["F", "16h", 0.1187, 0.3033, 0.5726], ["F", "16h", 0.1812, 0.2722, 0.133]], "relaxed_in": "r²SCAN", "starting_structure": "a measured one from the Crystallography Open Database"}, "ground_state": {"method": "r²SCAN", "program": "dft", "energy_above_hull_meV_per_atom": 0, "magnetic_order": "none"}, "notes_on_the_results": {"notes": ["A strain of about 1% moves atoms by up to 0.23 Å, too far for the stresses to be taken as linear in it, so there are no reliable elastic constants. The crystal is very soft along that motion, or unstable. Atoms of the site F4, counting that element's sites in the structure's order, move furthest, one of them roughly along b, under the strain ε₃ = −1%, ε₆ = +1.5% (x along a and y in the plane of a and b).", "A linear fit to the stresses all the same gives, in GPa, C₁₁ = 50.9, C₁₂ = 10.0, C₁₃ = 18.5, C₂₂ = 12.8, C₂₃ = 8.0, C₃₃ = 79.3, C₄₄ = 5.9, C₅₅ = 34.2, C₆₆ = −1.0 (atoms relaxed under strains of about 1%, x along a and y in the plane of a and b). By those the crystal would be mechanically unstable, but such a fit can't show that it is. These numbers may be far off, and don't count as results.", "The remaining notes are on the crystal's structure and ground state.", "The ground state's band edges weren't searched for again with spin–orbit coupling, so its gap with that may be too wide."]}, "run_times": {"this_property": ["r²SCAN relaxation in a fixed cell for the elastic constants, 6 runs (48 atoms, 32 k-points): from 89 s (6 steps) to 2.2 min (8 steps) on 16 vCPUs (Intel Xeon), summing to 11 min."]}}